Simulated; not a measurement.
{"formula": "C6H12CuN4OS2", "space_group": "Cc", "property": "Bader charges", "method": {"name": "r²SCAN+rVV10, with Bader's analysis of the density", "program": "our DFT code", "known_error": "In our tests on over 100 crystals, our DFT code's and VASP's mean charges of an element differed by 0.01 e in the median, and by about 0.3 e at most, in perchlorates, where our DFT code's match a calculation with all the electrons."}, "notes": ["Sites are numbered by element in the order of the structure's list, and are given only where an element's atoms differ by 0.05 e or more.", "A Bader charge is not an oxidation state: in a salt it's usually smaller, and in an alloy it also counts how the atoms share the space.", "Our own script averages the atoms' charges, and gives any maximum of the density on a bond between two like atoms of a non-metal or metalloid to those atoms.", "The remaining notes are on the crystal's structure and ground state.", "r²SCAN binds monovalent Cu in oxides too weakly against divalent Cu and the metal, by about 0.1 eV for each Cu atom in our test against measurement. So it makes Cu₂O unstable against CuO and Cu, though the real one is stable.", "Without a U, the gap in r²SCAN+rVV10 of a compound with moments on an open d shell can be several times too narrow.", "r²SCAN+rVV10 can choose the wrong magnetic order, or give one to a crystal that really has none."], "caution": "The crystal's structure or ground state is in some doubt; see the notes after the results.", "values": {"mean_charges_e": {"Cu": 1.16, "C": 0.42, "O": -1.17, "N": -1.26, "H": 0.19, "S": 0.15}, "charges_of_unlike_sites_e": {"C1": 0.52, "C2": 0.32, "C3": 0.32, "C4": 0.31, "C5": 0.55, "C6": 0.5, "N1": -1.43, "N2": -1.12, "N3": -1.4, "N4": -1.09, "H1": 0.05, "H2": 0.06, "H3": 0.43, "H4": 0.05, "H5": 0.04, "H6": 0.42, "H7": 0.03, "H8": 0.59, "H9": 0.03, "H10": 0.43, "H11": 0.04, "H12": 0.05}, "mean_basin_volumes_Å3": {"Cu": 10.5, "C": 8.9, "O": 16.3, "N": 15.3, "H": 5.6, "S": 31.3}}, "structure": {"cell": {"a": 7.201, "b": 14.312, "c": 10.845, "beta": 95.77}, "sites": [["Cu", "4a", -0.0054, 0.1564, -0.0015], ["C", "4a", 0.0531, 0.2199, 0.2728], ["C", "4a", 0.0697, 0.0162, 0.8168], ["C", "4a", 0.0658, 0.2771, 0.799], ["C", "4a", 0.093, 0.1801, 0.7479], ["C", "4a", 0.2168, 0.4871, 0.5853], ["C", "4a", 0.2532, 0.0072, 0.8968], ["O", "4a", 0.2256, 0.041, 0.0172], ["N", "4a", 0.03, 0.199, 0.1677], ["N", "4a", 0.1144, 0.2713, 0.9345], ["N", "4a", 0.3133, 0.4387, 0.5326], ["N", "4a", 0.4952, 0.3877, 0.3211], ["H", "4a", 0.0434, 0.175, 0.6494], ["H", "4a", 0.0869, -0.0038, 0.7212], ["H", "4a", 0.0749, 0.3291, 0.9806], ["H", "4a", 0.152, 0.3282, 0.7558], ["H", "4a", 0.2415, 0.1629, 0.758], ["H", "4a", 0.2563, 0.2657, 0.9528], ["H", "4a", 0.2925, 0.0668, 0.4007], ["H", "4a", 0.3356, 0.0247, 0.073], ["H", "4a", 0.3653, 0.0465, 0.8593], ["H", "4a", 0.3569, 0.3898, 0.2881], ["H", "4a", 0.4199, 0.2015, 0.282], ["H", "4a", 0.4668, 0.4698, 0.8518], ["S", "4a", 0.0839, 0.4445, 0.1585], ["S", "4a", 0.0893, 0.2507, 0.4172]], "relaxed_in": "r²SCAN+rVV10", "starting_structure": "a measured one from the Crystallography Open Database"}, "ground_state": {"method": "r²SCAN+rVV10", "program": "our DFT code", "energy_above_hull_meV_per_atom": 201, "magnetic_order": "ferromagnetic", "kind_of_order_is_decided_in_this_method": false}, "notes_on_the_results": {"notes": ["The basins leave out 3% of the cell, where the density is under 0.001 electrons per bohr³.", "The remaining notes are on the crystal's structure and ground state.", "Its volume ends 5% smaller than in the measured structure from which it began. The calculation leaves out thermal and zero-point expansion.", "The magnetic order is undecided, since the lowest states are too close to rank with confidence."]}, "run_times": {"this_property": ["Our DFT code, r²SCAN+rVV10 single point with Bader charges (52 atoms, 75 k-points, spin-polarised): 94 s on 16 vCPUs (AMD EPYC)."]}}